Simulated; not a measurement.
{"formula": "ZnS", "space_group": "P3m1", "property": "Bader charges", "method": {"name": "r²SCAN, with Bader's analysis of the density", "program": "our DFT code", "known_error": "In our tests on over 100 crystals, our DFT code's and VASP's mean charges of an element differed by 0.01 e in the median, and by about 0.3 e at most, in perchlorates, where our DFT code's match a calculation with all the electrons."}, "notes": ["A Bader charge is not an oxidation state: in a salt it's usually smaller, and in an alloy it also counts how the atoms share the space.", "Our own script averages the atoms' charges, and gives any maximum of the density on a bond between two like atoms of a non-metal or metalloid to those atoms.", "The remaining notes are on the crystal's structure and ground state.", "The gap in r²SCAN is typically 20 to 30% too narrow, by our tests."], "structure": {"cell": {"a": 3.81, "c": 74.755}, "sites": [["Zn", "1a", 0, 0, 0], ["Zn", "1a", 0, 0, 0.0834], ["Zn", "1a", 0, 0, 0.1668], ["Zn", "1a", 0, 0, 0.2501], ["Zn", "1a", 0, 0, 0.3335], ["Zn", "1a", 0, 0, 0.4169], ["Zn", "1a", 0, 0, 0.5417], ["Zn", "1a", 0, 0, 0.7084], ["Zn", "1a", 0, 0, 0.8751], ["Zn", "1b", "1/3", "2/3", 0.1251], ["Zn", "1b", "1/3", "2/3", 0.2918], ["Zn", "1b", "1/3", "2/3", 0.4585], ["Zn", "1b", "1/3", "2/3", 0.5834], ["Zn", "1b", "1/3", "2/3", 0.6667], ["Zn", "1b", "1/3", "2/3", 0.7501], ["Zn", "1b", "1/3", "2/3", 0.8335], ["Zn", "1b", "1/3", "2/3", 0.9584], ["Zn", "1c", "2/3", "1/3", 0.0417], ["Zn", "1c", "2/3", "1/3", 0.2084], ["Zn", "1c", "2/3", "1/3", 0.3752], ["Zn", "1c", "2/3", "1/3", 0.5001], ["Zn", "1c", "2/3", "1/3", 0.625], ["Zn", "1c", "2/3", "1/3", 0.7918], ["Zn", "1c", "2/3", "1/3", 0.9167], ["S", "1a", 0, 0, 0.0312], ["S", "1a", 0, 0, 0.1146], ["S", "1a", 0, 0, 0.198], ["S", "1a", 0, 0, 0.2813], ["S", "1a", 0, 0, 0.3647], ["S", "1a", 0, 0, 0.4481], ["S", "1a", 0, 0, 0.573], ["S", "1a", 0, 0, 0.7397], ["S", "1a", 0, 0, 0.9063], ["S", "1b", "1/3", "2/3", 0.1563], ["S", "1b", "1/3", "2/3", 0.3231], ["S", "1b", "1/3", "2/3", 0.4897], ["S", "1b", "1/3", "2/3", 0.6146], ["S", "1b", "1/3", "2/3", 0.6979], ["S", "1b", "1/3", "2/3", 0.7813], ["S", "1b", "1/3", "2/3", 0.8647], ["S", "1b", "1/3", "2/3", 0.9896], ["S", "1c", "2/3", "1/3", 0.073], ["S", "1c", "2/3", "1/3", 0.2397], ["S", "1c", "2/3", "1/3", 0.4064], ["S", "1c", "2/3", "1/3", 0.5313], ["S", "1c", "2/3", "1/3", 0.6563], ["S", "1c", "2/3", "1/3", 0.8231], ["S", "1c", "2/3", "1/3", 0.948]], "relaxed_in": "r²SCAN", "starting_structure": "a calculated one from the Materials Project"}, "values": {"mean_charges_e": {"Zn": 0.97, "S": -0.97}, "mean_basin_volumes_Å3": {"Zn": 13.1, "S": 26.0}}, "ground_state": {"method": "r²SCAN", "program": "our DFT code", "energy_above_hull_meV_per_atom": 0, "magnetic_order": "none"}, "run_times": {"this_property": ["Our DFT code, r²SCAN single point with Bader charges (48 atoms, 100 k-points): 67 s on 16 vCPUs (Intel Xeon)."]}}